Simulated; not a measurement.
{"formula": "UNi2P2", "space_group": "I4/mmm", "property": "band gap", "method": {"name": "HSE06, without phonons or spin–orbit coupling", "program": "dft", "known_error": "In our tests HSE06 closed several narrow gaps, of up to 0.3 eV, and an optical one of 0.75 eV. A zero can also be false where the real crystal has a lower symmetry."}, "notes": ["The run keeps the crystal's symmetry, so it could miss a gap that needs orbitals or charges to order.", "The remaining notes are on the crystal's structure and ground state.", "A real form can lie above another if it is made at high pressure or temperature. DFT can also misrank two forms, as r²SCAN puts rutile above anatase, and hcp Co above bcc.", "A partly filled 5f shell has several states in r²SCAN, and a calculation can end in one that is up to 0.1 eV per atom above the lowest, with another gap and another ranking of the magnetic orders. In our tests, r²SCAN's volumes for metals with moments on uranium ran from 4% too small to 7% too large.", "DFT can miss strong correlation in the 5f bands of uranium, so the real states at the Fermi level may be quite different.", "r²SCAN can give a metal moments that are too large, or that the real one lacks, and can choose the wrong order."], "caution": "The crystal's structure or ground state is in some doubt; see the notes after the results.", "structure": {"cell": {"a": 3.803, "c": 9.92}, "sites": [["U", "2a", 0, 0, 0], ["Ni", "4d", 0, 0.5, 0.25], ["P", "4e", 0, 0, 0.3733]], "relaxed_in": "r²SCAN", "starting_structure": "a calculated one from the Materials Project"}, "values": {"band_gap_eV": 0.0}, "ground_state": {"method": "r²SCAN", "program": "dft", "energy_above_hull_meV_per_atom": 60, "band_gap_eV": 0.0, "band_gap_with_spin_orbit_eV": 0.0, "magnetic_order": "antiferromagnetic"}, "notes_on_the_results": {"notes": ["The remaining notes are on the crystal's structure and ground state.", "The crystal lies 60 meV per atom above another structure of this formula, one built by analogy with a form of ThNi₂P₂, in space group Pnma.", "The ground state's moments on uranium are the spins alone, without the orbital moments that spin–orbit coupling brings. The real moments on uranium, and their order, may be quite different, and in many such metals they vanish.", "In its magnetic order, a distortion strains the crystal by up to 0.5%, which is averaged out in the structure that is given."]}, "run_times": {"this_property": ["HSE06 single point with band energies, 2 runs (10 atoms, 135 k-points, bands at 16 k-points, spin-polarised): 20 to 23 min each on 16 vCPUs (AMD EPYC).", "PBEsol+U single point, 3 runs (10 atoms, 25 k-points, spin-polarised): 9 to 33 s each on 4 vCPUs (AMD EPYC), summing to 52 s.", "PBEsol+U search for the lowest filling of the orbitals (10 atoms, 25 k-points, spin-polarised, light settings): 75 s on 4 vCPUs (AMD EPYC).", "HSE06 single point with band energies, with its SCF unconverged, 4 runs (10 atoms, 135 k-points, bands at 16 k-points, spin-polarised): 3.3 to 6.0 min each on 16 vCPUs (AMD EPYC), summing to 17 min.", "Together these used 16 vCPU-hours."]}}